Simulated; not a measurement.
{"formula": "IrAsS", "space_group": "P2_13", "property": "effective masses", "method": {"name": "r²SCAN without spin–orbit coupling or phonons, as the bare bands' conductivity masses, averaged over each edge's carriers at 300 K", "program": "The DFT code and BoltzTraP2 26.3.1", "known_error": "In our tests against HSE06 with spin–orbit coupling, r²SCAN's mean masses were 8% off for the electrons of 12 semiconductors and 13% off for the holes of nine, which were mostly too light."}, "notes": ["The distance to the next band is the least at one k-point, among the states within 0.1 eV of the edge.", "Spin–orbit coupling on its heavy atoms can change the masses markedly.", "Coordinates of k are in the reciprocal axes of the conventional cell.", "The remaining notes are on the crystal's structure and ground state.", "The gap in r²SCAN is typically 20 to 30% too narrow, by our tests."], "values": {"electron_mass_mₑ": 0.72, "electron_density_of_states_mass_mₑ": 0.66, "effective_density_of_conduction_states_at_300_K_per_cm3": 1.3e+19, "conduction_bottom_at": "Γ", "distance_to_the_next_conduction_band_eV": 0.41, "hole_mass_mₑ": 0.63, "hole_density_of_states_mass_mₑ": 3.3, "effective_density_of_valence_states_at_300_K_per_cm3": 1.5e+20, "valence_top_at": "near k = (0.4, 0.4, 0)", "distance_to_the_next_valence_band_eV": 0.0}, "structure": {"cell": {"a": 5.811}, "sites": [["Ir", "4a", 0.2531, 0.2531, 0.2531], ["As", "4a", 0.6331, 0.6331, 0.6331], ["S", "4a", 0.8628, 0.8628, 0.8628]], "relaxed_in": "r²SCAN", "starting_structure": "a calculated one from the Materials Project"}, "ground_state": {"method": "r²SCAN", "program": "dft", "energy_above_hull_meV_per_atom": 6, "magnetic_order": "none"}, "notes_on_the_results": {"notes": ["The remaining notes are on the crystal's structure and ground state.", "The crystal lies 6 meV per atom above another structure of this formula, one built by analogy with a form of IrSbS, in space group Pca2_1."]}, "run_times": {"this_property": ["r²SCAN single point with band energies, 2 runs (12 atoms, 54 k-points): 10 s (bands at 1 k-point) and 17 s (bands at 22 k-points) on 4 vCPUs (AMD EPYC).", "r²SCAN single point with band energies, 5 runs (12 atoms, 54 k-points): from 18 s (bands at 139 k-points) to 26 s (bands at 320 k-points) on 16 vCPUs (AMD EPYC), summing to 1.8 min.", "BoltzTraP2, band interpolation and Boltzmann transport (12 atoms, 8 bands, 619 irreducible k-points): 18 s on 4 vCPUs (AMD EPYC).", "Together these used 32 vCPU-minutes."]}}